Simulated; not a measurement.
{"formula": "Cd2Sn2Sb3As", "space_group": "C2", "property": "surface energy and work function", "of": {"face": "(1 1 0)", "terminations": ["Sb, with Sn at 0.78 Å and Sb at 1.43 Å beneath it as cut", "Cd, with Sb at 0.59 Å beneath it as cut"]}, "method": {"name": "r²SCAN+rVV10 on a slab", "program": "dft", "known_error": "In our r²SCAN tests, work functions were 0.2 eV too low on average and up to 0.7 (37 faces of 16 crystals), and five elements' mean surface energies within 21% of measurement; compounds' are untested."}, "notes": ["The surface stress is rough: in our test on one face of a metal, it went from 0.8 to 1.9 N/m with the mesh and the thickness.", "The cut breaks 6.6 Cd–Sb (2.80 to 2.83 Å) and 2.2 Sn–Sb (2.81 Å) bonds per nm², for the two new faces together.", "The slab's two sides differ, so its energy and stress are their means, and any pair of numbers is in the order of the terminations.", "The slab is bare and stoichiometric. A learned potential (PET-OMat) chose its cut and starting positions, from which r²SCAN+rVV10 relaxed it, with its middle held. A reconstruction may have been missed, and no other thickness was tried.", "The values leave out spin–orbit coupling."], "caution": "Some of these results are doubtful; see the notes after them.", "structure": {"cell": {"a": 14.137, "b": 6.447, "c": 6.411, "beta": 116.45}, "sites": [["Cd", "4c", 0.1186, 0, 0.8557], ["Sn", "4c", 0.1219, 0.5242, 0.3823], ["Sb", "2a", 0, 0.2658, 0], ["Sb", "4c", 0.2497, 0.2648, 0.7544], ["As", "2b", 0, 0.7587, 0.5]], "relaxed_in": "r²SCAN+rVV10", "starting_structure": "a calculated one from the Open Quantum Materials Database", "slab": {"atoms": 24, "thickness_A": 17.2, "surface_cell": {"a": 6.41, "b": 7.77, "gamma": 113.9}}}, "values": {"mean_surface_energy_J_per_m2": 0.61, "work_function_eV": [4.86, 3.48], "mean_tensile_surface_stress_averaged_over_directions_N_per_m": 0.3, "outer_atoms_move_out_from_slab_middle_A": [{"Sb": -0.35}, {"Cd": -0.85}]}, "ground_state": {"method": "r²SCAN+rVV10", "program": "dft", "energy_above_hull_meV_per_atom": 9, "magnetic_order": "none"}, "notes_on_the_results": {"notes": ["Relaxing forms new Sb–Sb bonds of 2.95 Å.", "It moves Sn atoms by up to 1.0 Å, so the values are of a face that has rearranged, and may no longer end as it was cut.", "Another cut of this face gives 0.61 J/m², as the mean of its two sides.", "The remaining notes are on the crystal's structure and ground state.", "The ground state's bands, in r²SCAN+rVV10, touch or overlap only slightly, and that functional can close a real gap."]}, "run_times": {"this_property": ["The learned potential PET-OMat, first guess at the structure, which DFT may not use (8 atoms): 10 s on 4 vCPUs (AMD EPYC).", "The learned potential PET-OMat, screening and relaxations of candidate slabs, 4 runs (at most 112 atoms): from 46 s (1 face) to 4.2 min (15 faces) on 16 vCPUs, summing to 6.9 min.", "r²SCAN+rVV10 relaxation in a fixed cell, 5 runs (cell with vacuum): from 91 s (16 atoms, 36 k-points, 6 steps) to 3.6 min (32 atoms, 18 k-points, 12 steps) on 16 vCPUs (AMD EPYC), summing to 12 min.", "r²SCAN+rVV10 single point, 9 runs: from 51 s (8 atoms, 756 k-points) to 2.0 min (16 atoms, 495 k-points) on 16 vCPUs (AMD EPYC), summing to 13 min.", "r²SCAN+rVV10 single point with band energies, 2 runs (cell with vacuum): 1.8 min (24 atoms, 42 k-points, bands at 17 k-points) and 2.2 min (32 atoms, 45 k-points, bands at 14 k-points) on 16 vCPUs (AMD EPYC).", "Together these used 9.5 vCPU-hours.", "These runs were for 5 cuts of its faces together."]}}